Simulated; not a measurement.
{"formula": "Sc5AsSe4", "space_group": "Immm", "property": "surface energy and work function", "of": {"face": "(0 0 1)", "terminations": ["ScSe, with ScSe at 1.93 Å beneath it as cut", "Se, with Sc at 0.11 Å beneath it as cut"]}, "method": {"name": "r²SCAN on a slab", "program": "dft", "known_error": "In our r²SCAN tests, work functions were 0.2 eV too low on average and up to 0.7 (37 faces of 16 crystals), and five elements' mean surface energies within 21% of measurement; compounds' are untested."}, "notes": ["The surface stress is rough: in our test on one face of a metal, it went from 0.8 to 1.9 N/m with the mesh and the thickness.", "The cut breaks 19.0 Sc–Se (2.74 to 2.78 Å) bonds per nm², for the two new faces together.", "The slab's two sides differ, so its energy and stress are their means, and any pair of numbers is in the order of the terminations.", "The slab is bare and stoichiometric. A learned potential (PET-OMat) chose its cut and starting positions, from which r²SCAN relaxed it, with its middle held. A reconstruction may have been missed, and no other thickness was tried."], "structure": {"cell": {"a": 3.865, "b": 5.454, "c": 19.349}, "sites": [["Sc", "2a", 0, 0, 0], ["Sc", "4i", 0, 0, 0.2013], ["Sc", "4i", 0, 0, 0.4045], ["As", "2d", 0.5, 0, 0.5], ["Se", "4j", 0.5, 0, 0.1011], ["Se", "4j", 0.5, 0, 0.3011]], "relaxed_in": "r²SCAN", "starting_structure": "a calculated one from the Alexandria database", "slab": {"atoms": 20, "thickness_A": 19.3, "surface_cell": {"a": 3.87, "b": 5.45, "gamma": 90.0}}}, "values": {"mean_surface_energy_J_per_m2": 0.89, "work_function_eV": [3.08, 2.94], "mean_tensile_surface_stress_averaged_over_directions_N_per_m": 1.1, "outer_atoms_move_out_from_slab_middle_A": [{"Se": 0.1, "Sc": -0.27}, {"Se": 0.09}]}, "ground_state": {"method": "r²SCAN", "program": "dft", "energy_above_hull_meV_per_atom": 20, "magnetic_order": "none"}, "notes_on_the_results": {"notes": ["Another cut of this face gives 0.78 J/m², as the mean of its two sides.", "Another cut of this face gives 0.95 J/m²."]}, "run_times": {"this_property": ["The learned potential PET-OMat, first guess at the structure, which DFT may not use (10 atoms): 12 s on 4 vCPUs (AMD EPYC).", "The learned potential PET-OMat, screening and relaxations of candidate slabs, 3 runs (at most 112 atoms): from 40 s (1 face) to 2.6 min (14 faces) on 16 vCPUs, summing to 4.1 min.", "r²SCAN relaxation in a fixed cell (40 atoms, 21 k-points, cell with vacuum, 5 steps): 40 s on 16 vCPUs (AMD EPYC).", "r²SCAN single point (40 atoms, 40 k-points, cell with vacuum): 4 s on one H100 GPU.", "r²SCAN single point (10 atoms, 960 k-points): 24 s on 16 vCPUs (AMD EPYC).", "r²SCAN relaxation in a fixed cell, 5 runs (cell with vacuum): from 24 s (20 atoms, 70 k-points, 4 steps) to 2.1 min (60 atoms, 20 k-points, 5 steps) on 16 vCPUs (AMD EPYC), summing to 5.4 min.", "r²SCAN single point, 9 runs: from 26 s (20 atoms, 140 k-points, cell with vacuum) to 2.4 min (60 atoms, 42 k-points, cell with vacuum) on 16 vCPUs (AMD EPYC), summing to 9.4 min.", "Together these used 5.3 vCPU-hours and 4 s of an H100.", "These runs were for 6 cuts of its faces together."]}}